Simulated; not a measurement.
{"property": "core-level binding energies and their shifts (XPS)", "surface": "bare Cu(111)", "species": "Ge(OMe)4 (tetramethoxygermane), after a reaction on the surface. It is split into C3H9GeO3 (bonded to the surface's Cu) and CH3O (bonded to the surface's Cu). Within the adsorbate 1 Ge–O bond opened.", "structure_from": "r²SCAN+rVV10 in our DFT code relaxed it, after a search with a learned potential. That search was for the whole adsorbate and met this product on the way, so other products may lie lower, and the barrier to it wasn't calculated. In that functional it lies at -2.02 eV from the clean slab and the free adsorbate.", "series": ["Core levels of the products of the adsorption of compounds of Ge on bare Cu(111), changing the ligands", "Core levels of the products of the adsorption of the compounds M(OMe)4 on bare Cu(111), changing the central atom M", "Core levels of the products of the adsorption of Ge(OMe)4 on the metals, nitrides and oxides that meet in selective deposition, changing the surface"], "slab": "The slab was cut from the bulk crystal, with 4 atomic layers. The lowest 2 are held at the bulk's places. Here its cell has 64 Cu, Ge, 4 C, 4 O and 12 H in all, on 0.88 nm², which makes 1.14 of the added species per nm².", "definition": "A binding energy is the energy that takes one electron out of that atom's core shell, with the other electrons relaxed and the nuclei held, as in the main line of an X-ray photoelectron spectrum (XPS). It counts from the Fermi level. For a shift from a gas, the clean face's work function is added. A shift is this line less the other, so that a positive one is a higher binding energy. Its initial-state part is the change in the depth of the shell's Kohn–Sham level without a hole, and its final-state part is the rest, which is negative where the hole is better screened. Satellites, multiplets and vibrations are left out.", "method": "Plane-wave PAW DFT in VASP 6.6.1, in r²SCAN, RPBE and PBEsol, all on that one structure, with a cutoff of 450 eV, real-space projectors, Gaussian smearing of 0.15 eV, a shifted 4×4 mesh, and the Coulomb kernel cut off across the vacuum. The PAW files are Cu, Ge_d, C, O and H. Each energy is the difference of two self-consistent total energies, with and without the hole (ΔSCF). The hole is spherical and has no spin, and the rest of the core is frozen. The runs have no spin. The electron goes to the Fermi level. Our own classical correction, for a charge and its mirror image with the calculated dipole, takes out the repulsion of the hole's periodic images. Ge's 3d shell is in the valence, so a hole in its 3p shell stands in for one in 3d. Charges are Bader's, from critic2, and count the hole's own. They're only a rough guide to a shift, since a hole makes its atom's basin swell, and the border between two atoms of one element moves easily. So a species' gain of Bader electrons overstates what the hole draws from the slab, most of all where its atom is bonded to the surface. A bond here is a distance within about 0.4 Å of the sum of two covalent radii.", "scale": "The calculation gives only differences, so each functional is made to match one measured line of each element, which no shift depends on: Ge 3d5/2 at 36.85 eV in GeH4 gas (our estimate from the unresolved doublet's 36.9 eV in Perry and Jolly, 1973, on a later calibration); O 1s at 539.9 eV in H2O gas (as given by Ozaki et al., 2016); C 1s at 290.84 eV in CH4 gas (as given by Wang and Chong, 2025); Cu 2p3/2 at 932.7 eV from the Fermi level in copper (as given by the X-Ray Data Booklet).", "known_errors": "Our lab check was on faces of metals, clean and with atoms or small molecules. r²SCAN missed 19 measured shifts of the substrate's own top atoms by 0.07 eV on average, or 20% of their mean size (RPBE by 0.06 eV and PBEsol by 0.06 eV), and by 0.1 at most, and had the right sign in 15 of the 15 of 0.2 eV or more. It missed 34 binding energies by 0.20 eV on average, or 0.05% (RPBE by 0.26 eV and PBEsol by 0.27 eV), and by 0.7 at most. In a change of those from one species or surface to another it missed by 0.29 eV, or 23% of the changes' mean size. That met our own marks. It had no case like this one, with such a species on this sort of substrate, so these values' errors may be larger. On the molecules by which we chose the PAW files, r²SCAN's shifts differed on average from those of all-electron PySCF, whose whole core relaxes, by 0.04 eV for Ge (1%; 5 molecules; 0.10 eV in the final-state part alone), 0.03 eV for O (2%; 8 molecules; 0.05 eV in the final-state part alone), 0.05 eV for C (1%; 10 molecules; 0.03 eV in the final-state part alone) and 0.09 eV for Cu (16%; 3 molecules; 0.10 eV in the final-state part alone). In tests on Al, Cu or Ru, a line moved by 0.02 eV on average and 0.07 at most with the holes twice as far apart, at the same coverage (6 holes, in PBEsol); by 0.01 eV on average and 0.02 at most with a finer k-mesh (6 holes, in PBEsol); by 0.04 eV on average and 0.14 at most with a cutoff of 600 eV and exact projectors (6 holes, in r²SCAN). At the top of a tall species the holes' distance moved one by 0.11 eV. No thicker slab of a metal was tested. No shift of a surface species from a free molecule was checked against measurements, and such a one also has the error of the face's vacuum level. The lines are for this coverage, and include the field of the species in the other cells. In three PBEsol tests outside metals, a quarter of the coverage moved a line by 0.14 to 0.37 eV, or 14 to 27% of the species' change to the vacuum level. A line also depends on its structure: bonds 0.02 Å shorter moved one molecule's Hf 4f by 0.22 eV.", "substrate": {"about": "Its own lines are of a hole in a supercell of 64 atoms of the bulk crystal, at the slab's calculated lattice. The scales' crystals have lattices of their own, so even a pure metal's line can differ a little from the one that sets its scale.", "binding_energy_eV": {"Cu 2p3/2": {"r²SCAN": 932.8, "RPBE": 932.81, "PBEsol": 932.81}}, "clean_face's_work_function_eV": {"r²SCAN": 4.85, "RPBE": 4.61, "PBEsol": 4.92}, "work_function_with_the_species_in_r²SCAN_eV": 3.94}, "lines": [{"line": "Ge 3d5/2", "atom": "Ge1", "which_is": "Ge in C3H9GeO3, bonded to 3 O, and to Cu of the surface", "atoms_like_it_with_itself": 1, "bond_lengths_ang": {"O": [1.79, 1.85, 1.85], "surface Cu": [2.3]}, "height_over_the_clean_face's_outermost_heavy_atom_ang": 2.1, "binding_energy_eV": {"r²SCAN": 30.2, "RPBE": 30.26, "PBEsol": 30.17}, "shifts": [{"from": "free Ge(OMe)4's Ge bonded to 4 O", "eV": {"r²SCAN": -2.32, "RPBE": -2.39, "PBEsol": -2.21}, "initial-state_part_in_r²SCAN_eV": 0.33, "final-state_part_in_r²SCAN_eV": -2.65}], "in_r²SCAN": {"bader_charge_without_and_with_the_hole_e": [1.54, 1.68], "species'_gain_of_bader_electrons_with_the_hole": 0.74, "correction_for_the_hole's_images_already_included_eV": -0.02}}, {"line": "O 1s", "atom": "O2", "which_is": "O in CH3O, bonded to C, and to 3 Cu of the surface", "atoms_like_it_with_itself": 1, "bond_lengths_ang": {"C": [1.42], "surface Cu": [2.0, 2.02, 2.03]}, "height_over_the_clean_face's_outermost_heavy_atom_ang": 1.3, "binding_energy_eV": {"r²SCAN": 530.91, "RPBE": 530.96, "PBEsol": 531.11}, "shifts": [{"from": "free Ge(OMe)4's O bonded to C and Ge", "eV": {"r²SCAN": -2.06, "RPBE": -2.15, "PBEsol": -1.9}, "initial-state_part_in_r²SCAN_eV": 1.11, "final-state_part_in_r²SCAN_eV": -3.17}], "in_r²SCAN": {"bader_charge_without_and_with_the_hole_e": [-1.16, -0.74], "species'_gain_of_bader_electrons_with_the_hole": 0.53, "correction_for_the_hole's_images_already_included_eV": -0.01}}, {"line": "C 1s", "atom": "C3", "which_is": "C in CH3O, bonded to 3 H and O", "atoms_like_it_with_itself": 1, "bond_lengths_ang": {"H": [1.09, 1.09, 1.09], "O": [1.42]}, "height_over_the_clean_face's_outermost_heavy_atom_ang": 2.7, "binding_energy_eV": {"r²SCAN": 285.83, "RPBE": 285.81, "PBEsol": 285.72}, "shifts": [{"from": "free Ge(OMe)4's C bonded to 3 H and O", "eV": {"r²SCAN": -1.49, "RPBE": -1.64, "PBEsol": -1.47}, "initial-state_part_in_r²SCAN_eV": 0.81, "final-state_part_in_r²SCAN_eV": -2.3}], "in_r²SCAN": {"bader_charge_without_and_with_the_hole_e": [0.45, -0.6], "species'_gain_of_bader_electrons_with_the_hole": 0.54, "correction_for_the_hole's_images_already_included_eV": -0.06}}, {"line": "O 1s", "atom": "O4", "which_is": "O in C3H9GeO3, bonded to C and Ge, and to Cu of the surface", "atoms_like_it_with_itself": 2, "bond_lengths_ang": {"C": [1.42], "Ge": [1.85], "surface Cu": [2.14]}, "height_over_the_clean_face's_outermost_heavy_atom_ang": 2.2, "binding_energy_eV": {"r²SCAN": 531.38, "RPBE": 531.37, "PBEsol": 531.47}, "shifts": [{"from": "free Ge(OMe)4's O bonded to C and Ge", "eV": {"r²SCAN": -1.6, "RPBE": -1.74, "PBEsol": -1.54}, "initial-state_part_in_r²SCAN_eV": 1.01, "final-state_part_in_r²SCAN_eV": -2.61}], "in_r²SCAN": {"bader_charge_without_and_with_the_hole_e": [-1.2, -0.74], "species'_gain_of_bader_electrons_with_the_hole": 0.54, "range_of_the_like_atoms'_initial-state_shifts_from_this_one_eV": [0.0, 0.05], "correction_for_the_hole's_images_already_included_eV": -0.04}}, {"line": "O 1s", "atom": "O5", "which_is": "O in C3H9GeO3, bonded to C and Ge", "atoms_like_it_with_itself": 1, "bond_lengths_ang": {"C": [1.42], "Ge": [1.79]}, "height_over_the_clean_face's_outermost_heavy_atom_ang": 3.8, "binding_energy_eV": {"r²SCAN": 531.46, "RPBE": 531.46, "PBEsol": 531.53}, "shifts": [{"from": "free Ge(OMe)4's O bonded to C and Ge", "eV": {"r²SCAN": -1.52, "RPBE": -1.65, "PBEsol": -1.48}, "initial-state_part_in_r²SCAN_eV": 0.67, "final-state_part_in_r²SCAN_eV": -2.19}], "in_r²SCAN": {"bader_charge_without_and_with_the_hole_e": [-1.18, -0.71], "species'_gain_of_bader_electrons_with_the_hole": 0.62, "correction_for_the_hole's_images_already_included_eV": -0.14}}, {"line": "C 1s", "atom": "C6", "which_is": "C in C3H9GeO3, bonded to 3 H and O", "atoms_like_it_with_itself": 3, "bond_lengths_ang": {"H": [1.09, 1.09, 1.1], "O": [1.42]}, "height_over_the_clean_face's_outermost_heavy_atom_ang": 4.1, "doubt": "With a hole in every cell the work function is under 2 eV, so the species probably draws too many electrons. In one such test, putting the holes twice as far apart cut those by 30%, and the line by 0.11 eV. The hole draws much of an electron from the slab, although it lies over 4 Å above the surface. That state may be weak in a spectrum, whose main line would then lie higher.", "binding_energy_eV": {"r²SCAN": 286.47, "RPBE": 286.49, "PBEsol": 286.36}, "shifts": [{"from": "free Ge(OMe)4's C bonded to 3 H and O", "eV": {"r²SCAN": -0.85, "RPBE": -0.96, "PBEsol": -0.84}, "initial-state_part_in_r²SCAN_eV": 0.83, "final-state_part_in_r²SCAN_eV": -1.68}], "in_r²SCAN": {"bader_charge_without_and_with_the_hole_e": [0.55, -0.58], "species'_gain_of_bader_electrons_with_the_hole": 0.56, "correction_for_the_hole's_images_already_included_eV": -0.22}}, {"line": "Cu 2p3/2", "atom": "Cu7", "which_is": "surface Cu bonded to 9 Cu, and to O of the species", "atoms_like_it_with_itself": 5, "bond_lengths_ang": {"Cu": "2.48 to 2.65", "species O": [2.14]}, "height_over_the_clean_face's_outermost_heavy_atom_ang": 0.1, "binding_energy_eV": {"r²SCAN": 932.45, "RPBE": 932.46, "PBEsol": 932.46}, "shifts": [{"from": "the substrate's own line", "eV": {"r²SCAN": -0.35, "RPBE": -0.35, "PBEsol": -0.35}, "initial-state_part_in_r²SCAN_eV": -0.38, "final-state_part_in_r²SCAN_eV": 0.03}], "in_r²SCAN": {"bader_charge_without_and_with_the_hole_e": [0.17, 0.68], "range_of_the_like_atoms'_initial-state_shifts_from_this_one_eV": [-0.12, 0.06], "correction_for_the_hole's_images_already_included_eV": 0.0}}, {"line": "Cu 2p3/2", "atom": "Cu8", "which_is": "surface Cu bonded to 9 Cu, and to Ge of the species", "atoms_like_it_with_itself": 1, "bond_lengths_ang": {"Cu": "2.46 to 2.65", "species Ge": [2.3]}, "height_over_the_clean_face's_outermost_heavy_atom_ang": 0.0, "binding_energy_eV": {"r²SCAN": 933.1, "RPBE": 933.1, "PBEsol": 933.1}, "shifts": [{"from": "the substrate's own line", "eV": {"r²SCAN": 0.3, "RPBE": 0.29, "PBEsol": 0.28}, "initial-state_part_in_r²SCAN_eV": 0.34, "final-state_part_in_r²SCAN_eV": -0.04}], "in_r²SCAN": {"bader_charge_without_and_with_the_hole_e": [-0.09, 0.43], "correction_for_the_hole's_images_already_included_eV": 0.0}}], "agreement_of_the_functionals": {"shifts_whose_sign_they_agree_on": 8, "shifts_whose_sign_they_disagree_on": 0, "their_mean_span": "0.14 eV, or 10% of the shifts' mean size"}, "clean_face's_top_atoms'_binding_energies_in_r²SCAN_eV": ["Cu bonded to 9 Cu, 0.0 Å deep: 932.48", "Cu bonded to 12 Cu, 2.0 Å deep: 932.77"], "structure": {"about": "In Å, with z along the outward normal. The atoms with lines are numbered, and the rest of the species and the slab's nearest atoms follow.", "cell_ang": [[10.07, 0.0, 0.0], [-5.035, 8.721, 0.0], [0.0, 0.0, 22.0]], "atoms": ["Ge1 0.00 0.00 0.00", "O2 3.25 1.21 -0.79", "C3 3.50 1.31 0.61", "O4 -0.50 1.78 0.09", "O5 0.55 -0.25 1.69", "C6 1.29 -1.43 1.96", "Cu7 -0.61 1.96 -2.04", "Cu8 0.69 -0.34 -2.16", "H 2.64 0.92 1.18", "H 4.39 0.73 0.87", "H 3.66 2.35 0.88", "C 0.12 2.75 0.92", "H 0.24 2.36 1.94", "H 1.11 3.03 0.53", "H -0.51 3.64 0.93", "H 0.62 -2.27 2.18", "H 1.91 -1.25 2.84", "H 1.94 -1.72 1.13", "C -2.70 -0.19 0.94", "O -1.74 -0.63 -0.02", "H -2.93 0.87 0.80", "H -3.61 -0.78 0.80", "H -2.32 -0.35 1.95", "Cu 4.52 1.96 -2.13", "Cu 3.21 -0.35 -2.07", "Cu 1.91 1.96 -2.11", "Cu -1.91 -0.30 -2.09", "Cu 0.69 -1.73 -4.19", "Cu -0.58 0.46 -4.12", "Cu 1.94 0.45 -4.15", "Cu -1.85 4.11 -2.16", "Cu 1.94 -2.48 -2.14", "Cu -0.58 -2.49 -2.16", "Cu -3.11 1.93 -2.17", "Cu 0.67 4.13 -2.17", "Cu -1.82 2.63 -4.16", "Cu 0.68 2.61 -4.13", "Cu -4.37 -0.30 -2.20", "Cu 1.91 6.24 -2.16", "Cu -1.84 -4.60 -2.18", "Cu 3.20 -1.71 -4.14", "Cu -1.83 -1.72 -4.16", "Cu -0.58 4.81 -4.19"]}, "run_times": ["the ground state of a slab in VASP, in PBEsol and then RPBE and then r²SCAN (85 atoms): 2,773 s on 16 vCPUs (AMD EPYC).", "a core hole of a slab in VASP, in PBEsol and then RPBE and then r²SCAN, 8 runs (85 atoms): 1,477 to 2,802 s each on 16 vCPUs (AMD EPYC, Intel Xeon)."]}